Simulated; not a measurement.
{"formula": "CsKRhF6", "space_group": "P312", "property": "magnetic ordering temperature, exchange couplings and magnons", "method": {"name": "r²SCAN fit to collinear orders' energies, with a classical Monte Carlo", "program": "The DFT code and UppASD 6.0.2", "known_error": "On insulators in our tests, it came within a quarter of the measured ordering temperature for 8 of 17, and was mostly too high."}, "notes": ["These values belong to the calculated collinear order, which may well not be the real one, and another order would have others.", "The couplings are from the energies of collinear orders, with the relaxed crystal held. 14 runs were made, in cells of up to 36 atoms. The k-meshes have 24 to 75 points.", "The model leaves out anisotropy, which can hold a collinear order against a small gain.", "The Curie–Weiss temperature is much rougher than an ordering temperature, and can have the wrong sign where couplings compete.", "A coupling's neighbours are the number of such pairs that an atom of its first site has, on average.", "With the same couplings, quantum spins S would have mean-field and Curie–Weiss temperatures (S + 1)/S times as large as these classical ones.", "The remaining notes are on the crystal's structure and ground state.", "r²SCAN can choose the wrong magnetic order, or give one to a crystal that really has none."], "caution": "Some of these results are doubtful; see the notes after them.", "values": {"curie_temperature_K": null, "mean_field_temperature_K": null, "curie_weiss_temperature_K": -0.94, "model_keeps_the_order": false, "magnon_bandwidth_meV": null, "mean_spins_with_what_they_induce_μB": {"Rh": 1.0}, "chief_couplings": [{"pair": "Rh–Rh", "distance_Å": 5.87, "neighbours": 2, "J_meV": -0.08}, {"pair": "Rh–Rh", "distance_Å": 6.26, "neighbours": 6, "J_meV": -0.01}, {"pair": "Rh–Rh", "distance_Å": 8.58, "neighbours": 12, "J_meV": 0.0}]}, "structure": {"cell": {"a": 6.256, "c": 5.872}, "sites": [["Cs", "1a", 0, 0, 0], ["K", "1d", "1/3", "2/3", 0.5], ["Rh", "1f", "2/3", "1/3", 0.5], ["F", "6l", 0.4157, 0.081, 0.6878]], "relaxed_in": "r²SCAN", "starting_structure": "a calculated one from the Alexandria database"}, "ground_state": {"method": "r²SCAN", "program": "dft", "energy_above_hull_meV_per_atom": 54, "magnetic_order": "ferromagnetic", "kind_of_order_is_decided_in_this_method": false}, "notes_on_the_results": {"notes": ["They are fitted to E = −Σ J e·e over pairs of unit vectors, so a positive J favours parallel spins. There are 4 couplings, out to 8.6 Å, which take in those of longer bonds. The fit misses the energies by 0.00 meV per spin, where those energies span 0.21 meV per spin. One of the orders lies 0.21 meV per spin below the calculated order.", "All of one atom's couplings add up to: Rh −0.24 meV.", "Cooled in UppASD, the model ends in a spiral with a period of about 7.3 Å, 0.22 meV per spin below this order. In that state the Rh–Rh pairs at 5.87 Å that are parallel in this order have a mean cosine of −1.00, and the Rh–Rh pairs at 6.26 Å that are parallel in this order have a mean cosine of −0.50.", "In a classical Monte Carlo (UppASD) the cooled state orders at 0.34 K, against 0.78 K in mean field. Since that state isn't the collinear order that was calculated, neither of its temperatures is given as a value.", "The remaining notes are on the crystal's structure and ground state.", "The magnetic order is undecided, since the lowest states are too close to rank with confidence.", "The gap depends on the order: in r²SCAN and on the same k-points, another state, with opposed spins and no net moment, has a gap that is 0.07 eV wider.", "Without a U, the gap in r²SCAN of a compound with moments on an open d shell can be several times too narrow.", "The ground state leaves out spin–orbit coupling, which is strong on Rh, and can change or remove the moments, and with them the order and any gap."]}, "run_times": {"this_property": ["r²SCAN single point, 2 runs (18 atoms, 75 k-points, spin-polarised): 34 to 37 s each on 4 vCPUs (Intel Xeon).", "r²SCAN single point, 12 runs (spin-polarised): from 14 s (18 atoms, 48 k-points) to 78 s (36 atoms, 36 k-points) on 16 vCPUs (Intel Xeon), summing to 7.4 min.", "UppASD, classical Heisenberg Monte Carlo temperature scan with the model's ground state (1 spin and 10 couplings per cell, supercells of some thousands of spins): 34 s on 16 vCPUs (AMD EPYC).", "Together these used 2.2 vCPU-hours."]}}